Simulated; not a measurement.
{"film": "amorphous HfO₂", "guest": "Ge", "method": "Plane-wave PAW DFT in our DFT code, at Γ, in fixed periodic cells with one added atom of the guest. Many starts were proposed by a learned potential, and r²SCAN found every structure here, with a cutoff of 330 eV, coarse grids and a held total spin. Energies are single points at those structures, with a free spin and the program's search for lower electronic states, in r²SCAN, r²SCAN+rVV10 and PBEsol at 570 eV, and in HSE06 and DD-PBE0 at 510 eV. (The cutoffs are smooth, and the program's warnings quote their upper ends, 10% higher.) Another method may prefer another site, spin or path than r²SCAN's. DD-PBE0 is PBE0 with 1/ε∞ of exact exchange, here 0.23. A full shell with a wide gap was tested for a magnetic state only in r²SCAN. There is no spin–orbit coupling, and no thermal or zero-point term. A cell's highest filled and lowest empty Kohn–Sham levels are given where they lie at the guest, shifted for its images, which can put them outside the gap.", "cells": "The film is modelled by 6 periodic cells, with no surface, which were chosen from 12 for a low energy and a wide gap. First the learned potential PET-MAD-S 1.6 quenched them from the melt at a median rate of about 70 K/ps, with springs to keep hot anions from pairing. r²SCAN, in an earlier build of our DFT code, then aged each by keeping whichever of over 100 local disturbances lowered it, and r²SCAN+rVV10 relaxed it to zero stress. This record uses 4 of them.", "check_against_measurements": "We found no measured energy of solution or charge level to check these against. Ten ions' bonds in silica, two silicate glasses and As₂Se₃ were a mean of 3.7% from those in X-ray absorption, and mostly too long, which missed our mark of 3%. The measured ions have compensating charges nearby, which these lack, and six are in a glass of another composition.", "known_errors": "Cells scatter by a median 0.14 eV, and in 10 trials another seed's first search moved the stablest energy by a mean of 0.15 eV (each about 6% of a typical one), and at worst by 0.65 eV. In cells four times as large, 9 energies at charge +1 moved by a mean of 0.02 eV (about 1%), 16 at +2 by 0.10 eV (2%), and 10 at higher charges by 0.25 eV (5%), and at worst by 0.53 eV. About a tenth of charged sites have a potential that is centred away from the guest, and can be further off. VASP's r²SCAN, at the same structures, differed from 21 energies of solution by a mean of 0.04 eV (1.5%). A search twice as hard found a site over 0.1 eV lower for 16 of 81 charges, and ended that much higher for 3. Real films have rarer and deeper sites, and other defects, than a few small cells do, and their density may differ.", "film_alone": {"atoms_in_a_cell": {"Hf": 36, "O": 72}, "density_g_per_cm3": 9.71, "r²SCAN_permittivity_at_Γ_as_a_median_of_three_cells": {"static": 19.0, "optical": 4.43}, "gap_at_Γ_eV": {"r²SCAN": 4.46, "r²SCAN+rVV10": 4.43, "PBEsol": 3.91, "HSE06": 5.57, "DD-PBE0": 6.14}}, "definitions": "An energy of solution is that of moving one atom from its own crystal (diamond-type Ge, relaxed in each semilocal method on a dense mesh), or from the vacuum, to the lowest site found in a cell. Any electrons go to or from the middle of that method's gap. A real contact sets another Fermi level, and each eV higher adds the charge × 1 eV, so a negative energy needn't mean that the metal dissolves. A charge is the whole cell's, and needn't be the guest's oxidation state. Its images are corrected by Kumagai and Oba's scheme. Charges from 0 to +4 were tried. A learned potential relaxed over 100 starts in a cell, in its voids and its bonds, and at each charge r²SCAN relaxed the lowest few and some others. In cell 1 r²SCAN also started from low sites found there for Co and Ru. In cell 2 r²SCAN also started from low sites found there for Os, V and Cu. In cell 3 r²SCAN also started from low sites found there for Ga, Cr and Au. In cell 4 r²SCAN also started from low sites found there for Mg, Sn and Os. The guest replaces no atom, so a slow reaction with the film could end lower. A charge has values only if r²SCAN leaves no loose electron, hole or spin in the film in at least half of the cells, though the film's own bonds may take up or give a pair of electrons. A level under 0 or over the gap lies in a band. Two of the film's atoms count as bonded up to 0.33 Å over their covalent radii's sum, unless both are Si, Ge, B or P and they share two or more N, O or C neighbours. A bond is listed as broken or made only if their distance also changes by over 0.5 Å, and a metal's contacts with metals, Si or Ge aren't listed.", "stablest_charge_at_mid-gap": {"r²SCAN": "+2", "r²SCAN+rVV10": "+2", "PBEsol": "+2", "HSE06": "+2", "DD-PBE0": "+2"}, "its_mean_energy_of_solution_eV": {"from_its_crystal": {"r²SCAN+rVV10": 0.44, "PBEsol": 0.42}, "from_the_free_atom": {"r²SCAN": -3.15, "r²SCAN+rVV10": -3.62, "PBEsol": -3.73, "HSE06": -3.27, "DD-PBE0": -3.27}}, "references'_moments_μB": {"the_free_atom": 2.0}, "mean_charge_levels_over_the_valence_edge_eV": {"r²SCAN": {"+4/+2": 1.83, "+2/0": 3.01}, "r²SCAN+rVV10": {"+4/+2": 1.81, "+2/0": 3.0}, "PBEsol": {"+4/+2": 1.56, "+2/0": 2.65}, "HSE06": {"+4/+2": 2.66, "+2/0": 3.77}, "DD-PBE0": {"+4/+2": 2.91, "+2/0": 4.05}}, "methods_agree_on": {"the_stablest_charge": true, "the_sign_from_its_crystal": true, "the_sign_from_the_free_atom": true}, "by_charge": {"0": {"mean_from_its_crystal_eV": {"r²SCAN": 2.3, "r²SCAN+rVV10": 2.01, "PBEsol": 1.81}, "mean_from_the_free_atom_eV": {"r²SCAN": -1.58, "r²SCAN+rVV10": -2.05, "PBEsol": -2.33, "HSE06": -1.29, "DD-PBE0": -1.31}, "r²SCAN_lowest_sites": {"cell 1": {"from_its_crystal_eV": 2.73, "film's_bonds_changed": {"broken": {"Hf–O": 1}}, "neighbours_Å": "O 1.93, O 2.07, Hf 2.61, Hf 2.81", "guest's_Bader_charge_e": 0.4, "cell's_moment_μB": 0, "highest_filled_level": {"over_the_film's_valence_edge_eV": 2.5, "share_on_the_guest": 0.39}}, "cell 2": {"from_its_crystal_eV": 1.98, "film's_bonds_changed": {"broken": {"Hf–O": 21}, "made": {"Hf–O": 31}}, "neighbours_Å": "O 1.89, O 2.00, Hf 3.33", "guest's_Bader_charge_e": 0.41, "cell's_moment_μB": 0, "highest_filled_level": {"over_the_film's_valence_edge_eV": 2.24, "share_on_the_guest": 0.34}, "atoms_within_3.6_Å_of_the_guest_xyz": "O -0.24 -0.21 1.86; O -1.74 0.98 -0.03; O -0.07 1.81 -1.89; O -1.45 -1.39 -1.85; Hf 2.14 0.24 1.84; O 1.62 -1.83 1.48; Hf -0.55 -2.34 1.87; O -2.24 -2.05 0.75; Hf 1.61 2.54 -0.89; Hf -3.13 -0.59 -0.41; Hf 1.37 -2.97 -0.60; O 2.49 -1.59 -1.61; O 1.11 1.83 2.71; O 2.76 1.99 0.83; O 2.86 1.13 -1.79"}, "cell 3": {"from_its_crystal_eV": 2.18, "film's_bonds_changed": "none", "neighbours_Å": "O 1.96, O 2.07", "guest's_Bader_charge_e": 0.36, "cell's_moment_μB": 0, "highest_filled_level": {"over_the_film's_valence_edge_eV": 2.56, "share_on_the_guest": 0.42}, "atoms_within_3.6_Å_of_the_guest_xyz": "O 0.68 1.01 -1.53; O -1.85 -0.37 -0.84; O 1.01 -2.03 1.61; Hf -0.96 -1.93 -1.92; O -1.58 -0.95 2.28; Hf 1.01 2.74 -0.58; Hf -2.46 1.61 -0.63; O -1.66 -2.81 -0.07; O 0.77 -1.30 -2.90; O 2.65 1.87 0.42; O -0.98 3.03 -1.07; Hf -2.90 -1.48 0.89; O 0.59 -3.30 -1.20"}, "cell 4": {"from_its_crystal_eV": 2.3, "film's_bonds_changed": "none", "neighbours_Å": "O 2.04, O 2.05, Hf 2.74, Hf 3.10", "guest's_Bader_charge_e": 0.38, "cell's_moment_μB": 0, "highest_filled_level": {"over_the_film's_valence_edge_eV": 2.09, "share_on_the_guest": 0.36}, "atoms_within_3.6_Å_of_the_guest_xyz": "O 1.93 0.68 -0.09; O -0.64 -0.75 -1.80; Hf 0.14 -2.49 -0.95; O -0.27 -0.05 2.66; Hf -1.92 1.90 0.43; O -1.12 -2.44 0.80; O -2.56 0.18 1.36; O 2.03 -1.34 -1.61; O -0.22 2.78 1.11; Hf 0.41 -2.12 2.23; O 2.05 -0.84 2.19; Hf 2.88 -1.16 0.43; O -1.99 1.82 -1.60; O 1.61 -2.80 0.54; Hf 1.84 2.72 0.45; O 1.16 0.94 -3.06; Hf 2.85 0.63 -2.07"}}}, "+1": {"mean_from_its_crystal_eV": {"r²SCAN": 1.68, "r²SCAN+rVV10": 1.38, "PBEsol": 1.34}, "mean_from_the_free_atom_eV": {"r²SCAN": -2.2, "r²SCAN+rVV10": -2.68, "PBEsol": -2.81, "HSE06": -2.06, "DD-PBE0": -2.07}, "r²SCAN_lowest_sites": {"cell 1": {"from_its_crystal_eV": 2.28, "charge_correction_in_that_eV": 0.1, "film's_bonds_changed": "none", "neighbours_Å": "O 1.87, O 1.98, Hf 2.85", "guest's_Bader_charge_e": 0.82, "cell's_moment_μB": 1.0, "guest's_Hirshfeld_moment_μB": 0.39, "highest_filled_level": {"over_the_film's_valence_edge_eV": 1.71, "share_on_the_guest": 0.38}, "lowest_empty_level": {"over_the_film's_valence_edge_eV": 3.02, "share_on_the_guest": 0.38}, "atoms_within_3.6_Å_of_the_guest_xyz": "O 1.09 -1.47 -0.37; O -1.14 -1.58 0.33; O -2.40 0.92 -0.55; Hf 1.09 -1.61 1.91; O 1.72 1.93 1.11; Hf -1.15 2.04 -1.63; O -1.39 1.36 2.14; O -0.39 2.99 0.06; O 0.85 2.14 -2.18; O 2.91 -0.81 1.07; Hf -2.65 -1.10 -1.53; Hf -0.23 -3.21 -0.71; O -1.45 0.16 -2.95; O -0.95 -2.16 -2.32; O 1.63 -0.81 -2.77; O 0.47 -0.10 3.33; Hf 0.16 2.63 2.25; Hf 2.94 -1.38 -1.26"}, "cell 2": {"from_its_crystal_eV": 1.29, "charge_correction_in_that_eV": 0.09, "film's_bonds_changed": {"broken": {"Hf–O": 22}, "made": {"Hf–O": 30}}, "neighbours_Å": "O 1.89, O 1.90, Hf 2.85", "guest's_Bader_charge_e": 0.8, "cell's_moment_μB": 1.0, "guest's_Hirshfeld_moment_μB": 0.46, "highest_filled_level": {"over_the_film's_valence_edge_eV": 2.37, "share_on_the_guest": 0.44}, "lowest_empty_level": {"over_the_film's_valence_edge_eV": 3.61, "share_on_the_guest": 0.36}}, "cell 3": {"from_its_crystal_eV": 1.33, "charge_correction_in_that_eV": 0.1, "film's_bonds_changed": "none", "neighbours_Å": "O 1.92, O 1.97, Hf 3.03", "guest's_Bader_charge_e": 0.81, "cell's_moment_μB": 1.0, "guest's_Hirshfeld_moment_μB": 0.46, "highest_filled_level": {"over_the_film's_valence_edge_eV": 2.19, "share_on_the_guest": 0.46}, "lowest_empty_level": {"over_the_film's_valence_edge_eV": 3.58, "share_on_the_guest": 0.41}, "atoms_within_3.6_Å_of_the_guest_xyz": "O -1.12 -1.39 0.72; O -0.67 0.95 1.59; O 1.13 2.55 -0.01; O 1.87 0.62 2.15; O 1.40 -2.58 0.14; O -1.56 -1.10 -2.32; Hf -1.96 0.93 -2.11; O 1.10 0.41 -2.89; Hf -2.23 -0.37 2.24; O -3.13 -0.05 -0.75; O -1.95 2.56 -0.27; Hf -0.49 2.97 1.24; Hf -2.51 -2.07 -0.66; Hf 1.53 2.11 -2.08; Hf 0.66 -2.50 2.11; O -0.39 -1.15 3.14; O -0.52 2.40 -2.44; Hf 2.91 1.78 0.93; O 3.14 1.30 -0.99"}, "cell 4": {"from_its_crystal_eV": 1.81, "charge_correction_in_that_eV": 0.11, "film's_bonds_changed": {"broken": {"Hf–O": 17}, "made": {"Hf–O": 19}}, "neighbours_Å": "O 1.93, O 1.96, O 1.99", "guest's_Bader_charge_e": 1.34, "cell's_moment_μB": 1.0, "atoms_within_3.6_Å_of_the_guest_xyz": "O 0.06 0.08 -1.93; O -1.66 -0.84 0.62; O 0.59 -1.89 -0.18; O 2.68 -0.25 -0.28; Hf -1.22 -2.82 0.32; O 0.42 1.27 2.82; O -0.09 3.23 0.47; O -1.67 -2.32 -1.74; Hf 0.08 -2.04 -2.66; O 2.25 2.25 -1.15; Hf 2.62 -2.03 0.75; Hf 2.43 0.43 -2.34; Hf 0.36 2.99 -1.67"}}}, "+2": {"mean_from_its_crystal_eV": {"r²SCAN+rVV10": 0.44, "PBEsol": 0.42}, "mean_from_the_free_atom_eV": {"r²SCAN": -3.15, "r²SCAN+rVV10": -3.62, "PBEsol": -3.73, "HSE06": -3.27, "DD-PBE0": -3.27}, "r²SCAN_lowest_sites": {"cell 1": {"from_its_crystal_eV": 1.24, "charge_correction_in_that_eV": 0.31, "film's_bonds_changed": {"broken": {"Hf–O": 9}, "made": {"Hf–O": 6}}, "neighbours_Å": "O 1.82, O 1.97, O 2.04, O 2.45, Hf 2.88", "guest's_Bader_charge_e": 1.33, "cell's_moment_μB": 0, "highest_filled_level": {"over_the_film's_valence_edge_eV": 0.1, "share_on_the_guest": 0.33}, "atoms_within_3.6_Å_of_the_guest_xyz": "O 1.28 -0.81 1.00; O 1.12 -0.30 -1.58; O -1.02 -1.48 -0.95; O -1.16 -1.46 1.59; O -1.81 0.44 -2.16; Hf -1.47 2.36 -0.74; O 0.54 2.54 -1.30; O -2.68 1.19 0.30; Hf 2.88 -1.16 -0.59; Hf -0.68 -3.06 0.34; Hf 0.52 -1.37 2.88; Hf -0.39 -0.94 -3.09; Hf -3.11 -0.80 -0.60; O 1.39 2.20 2.03; O 3.30 0.68 0.25; O 1.17 -3.10 -0.72; Hf 1.83 1.47 -2.51; O -0.71 3.26 0.98"}, "cell 2": {"from_its_crystal_eV": 0.56, "charge_correction_in_that_eV": 0.4, "film's_bonds_changed": {"broken": {"Hf–O": 24}, "made": {"Hf–O": 30}}, "neighbours_Å": "O 1.86, O 1.89, O 2.07, Hf 2.90", "guest's_Bader_charge_e": 1.32, "cell's_moment_μB": 0, "atoms_within_3.6_Å_of_the_guest_xyz": "O -1.65 0.86 -0.04; O -0.39 -0.58 1.76; O -0.69 -1.37 -1.39; O 0.14 1.53 -1.99; O 1.46 -1.91 0.87; Hf 2.40 -0.09 1.63; Hf -2.94 -0.93 -0.36; O -1.94 -2.34 0.80; O 1.27 1.49 2.46; Hf 1.93 2.26 -1.07; Hf -0.30 -2.72 2.01; Hf -1.82 2.18 -1.96; O 3.02 1.65 0.66; O -2.64 0.16 -2.32; Hf -0.15 0.39 3.54; Hf -0.91 -0.43 -3.44"}, "cell 3": {"from_its_crystal_eV": 0.84, "charge_correction_in_that_eV": 0.36, "film's_bonds_changed": "none", "neighbours_Å": "O 1.95, O 2.00, O 2.04", "guest's_Bader_charge_e": 1.34, "cell's_moment_μB": 0, "highest_filled_level": {"over_the_film's_valence_edge_eV": 0.09, "share_on_the_guest": 0.35}, "atoms_within_3.6_Å_of_the_guest_xyz": "O -1.39 -0.73 1.16; O 0.93 -1.71 0.44; O -1.33 -0.34 -1.50; O 0.88 1.07 -2.42; O -1.08 1.65 2.21; O 1.48 1.14 2.49; Hf 0.30 -1.86 2.59; Hf -2.85 -1.48 -0.12; O 0.78 3.21 0.42; Hf -2.40 1.65 -1.70; O -1.59 -2.79 -1.08; Hf 1.21 2.79 -1.62; O 2.83 2.04 -0.53; O -3.51 0.46 -0.48; Hf -0.90 -1.86 -2.94"}, "cell 4": {"charge_correction_in_that_eV": 0.3, "film's_bonds_changed": {"broken": {"Hf–O": 18}, "made": {"Hf–O": 18}}, "neighbours_Å": "O 1.93, O 1.96, O 2.00", "guest's_Bader_charge_e": 1.35, "cell's_moment_μB": 0, "highest_filled_level": {"over_the_film's_valence_edge_eV": 0.39, "share_on_the_guest": 0.39}, "atoms_within_3.6_Å_of_the_guest_xyz": "O 0.06 0.11 -1.93; O -1.68 -0.84 0.59; O 0.58 -1.90 -0.20; O 2.69 -0.27 -0.32; Hf -1.26 -2.82 0.28; O 0.41 1.29 2.79; O -0.11 3.20 0.41; Hf 0.09 -2.03 -2.68; Hf 2.58 -2.03 0.74; O -1.68 -2.34 -1.76; O 2.24 2.25 -1.18; Hf 2.43 0.43 -2.36; Hf 0.36 2.95 -1.75"}}}, "+3": {"mean_from_its_crystal_eV": {"r²SCAN": 2.0, "r²SCAN+rVV10": 1.72, "PBEsol": 1.65}, "mean_from_the_free_atom_eV": {"r²SCAN": -1.88, "r²SCAN+rVV10": -2.34, "PBEsol": -2.5, "HSE06": -2.24, "DD-PBE0": -2.18}, "r²SCAN_lowest_sites": {"cell 1": {"from_its_crystal_eV": 2.69, "charge_correction_in_that_eV": 0.62, "film's_bonds_changed": {"broken": {"Hf–O": 5}, "made": {"Hf–O": 4}}, "neighbours_Å": "O 1.78, O 1.83, O 1.85, O 2.03", "guest's_Bader_charge_e": 1.81, "cell's_moment_μB": 1.0, "guest's_Hirshfeld_moment_μB": 0.39, "highest_filled_level": {"over_the_film's_valence_edge_eV": 0.64, "share_on_the_guest": 0.36}, "lowest_empty_level": {"over_the_film's_valence_edge_eV": 2.06, "share_on_the_guest": 0.37}}, "cell 2": {"from_its_crystal_eV": 1.98, "charge_correction_in_that_eV": 0.74, "film's_bonds_changed": {"broken": {"Hf–O": 12}, "made": {"Hf–O": 16}}, "neighbours_Å": "O 1.78, O 1.79, O 1.84, O 2.39", "guest's_Bader_charge_e": 1.84, "cell's_moment_μB": 1.0, "guest's_Hirshfeld_moment_μB": 0.42, "highest_filled_level": {"over_the_film's_valence_edge_eV": 0.54, "share_on_the_guest": 0.38}, "lowest_empty_level": {"over_the_film's_valence_edge_eV": 2.01, "share_on_the_guest": 0.4}, "atoms_within_3.6_Å_of_the_guest_xyz": "O -1.73 -0.08 -0.41; O 0.22 -1.07 1.41; O 1.34 -0.88 -0.91; O 2.08 0.87 0.81; O 0.05 0.68 -2.44; Hf 1.98 1.23 -1.54; Hf 2.40 -1.16 1.27; O -1.78 0.53 2.40; O 1.18 3.02 -0.59; Hf -2.99 1.19 0.98; O -1.54 -2.98 -0.40; Hf -1.84 1.24 -2.56; O 0.08 2.92 1.83; Hf -0.30 -0.74 3.42"}, "cell 3": {"from_its_crystal_eV": 2.26, "charge_correction_in_that_eV": 0.81, "film's_bonds_changed": {"broken": {"Hf–O": 1}, "made": {"Hf–O": 1}}, "neighbours_Å": "O 1.80, O 1.87, O 1.90, O 2.06", "guest's_Bader_charge_e": 1.84, "cell's_moment_μB": 1.0, "guest's_Hirshfeld_moment_μB": 0.4, "highest_filled_level": {"over_the_film's_valence_edge_eV": 0.73, "share_on_the_guest": 0.36}, "lowest_empty_level": {"over_the_film's_valence_edge_eV": 2.05, "share_on_the_guest": 0.37}, "atoms_within_3.6_Å_of_the_guest_xyz": "O 0.68 -1.14 -1.21; O 1.18 1.44 -0.15; O -0.92 0.99 -1.34; O 0.54 0.13 1.99; O -2.50 -0.05 1.52; Hf 0.16 0.13 -2.98; O 2.91 -1.08 0.51; Hf -0.20 3.02 -1.01; O -1.40 -2.24 1.95; Hf 1.59 2.16 1.90; O -1.48 -2.87 -0.75; Hf -1.19 -0.50 3.09; Hf -2.86 -1.87 0.46; O 2.31 0.02 -2.61; Hf 2.73 -1.81 -1.33"}, "cell 4": {"charge_correction_in_that_eV": 0.41, "film's_bonds_changed": {"broken": {"Hf–O": 18}, "made": {"Hf–O": 22}}, "neighbours_Å": "O 1.91, O 1.92, O 1.93, O 1.96, O 2.13", "guest's_Bader_charge_e": 1.9, "cell's_moment_μB": 1.0, "guest's_Hirshfeld_moment_μB": 0.4, "highest_filled_level": {"over_the_film's_valence_edge_eV": 1.4, "share_on_the_guest": 0.37}, "lowest_empty_level": {"over_the_film's_valence_edge_eV": 2.74, "share_on_the_guest": 0.35}, "atoms_within_3.6_Å_of_the_guest_xyz": "O 1.60 0.09 -1.04; O 0.71 -1.57 0.84; O -0.32 1.59 -1.04; O 0.72 1.21 1.36; O -1.82 0.71 0.84; Hf -1.16 2.67 0.80; O -2.13 0.10 -2.19; Hf 2.43 -1.84 -0.36; Hf 1.51 2.17 -1.56; Hf -3.06 -0.40 -0.32; O -1.91 -2.19 1.56; Hf 1.96 0.17 2.83; O 1.50 -2.22 -2.22; O 3.16 -0.71 1.38"}}}, "+4": {"mean_from_its_crystal_eV": {"r²SCAN": 1.53, "r²SCAN+rVV10": 1.26, "PBEsol": 1.21}, "mean_from_the_free_atom_eV": {"r²SCAN": -2.35, "r²SCAN+rVV10": -2.8, "PBEsol": -2.94, "HSE06": -3.02, "DD-PBE0": -2.94}, "r²SCAN_lowest_sites": {"cell 1": {"from_its_crystal_eV": 2.1, "charge_correction_in_that_eV": 1.18, "film's_bonds_changed": {"broken": {"Hf–O": 6}, "made": {"Hf–O": 5}}, "neighbours_Å": "O 1.80, O 1.83, O 1.84, O 1.86, O 1.92, O 1.96", "guest's_Bader_charge_e": 2.54, "cell's_moment_μB": 0, "atoms_within_3.6_Å_of_the_guest_xyz": "O -0.29 0.61 -1.67; O -0.13 -1.66 -0.77; O -1.69 0.65 0.31; O 1.77 -0.47 0.34; O 0.57 1.78 0.42; O -0.19 -0.91 1.73; Hf -2.27 -0.86 1.70; Hf 0.97 2.25 -1.71; Hf 1.76 -0.17 2.45; Hf -1.01 2.21 1.82; Hf 1.39 -2.71 0.26; Hf 0.71 -1.01 -2.82; O 2.01 0.69 -2.53; O 0.38 1.36 3.05; O 2.41 -1.77 -1.67; Hf -2.52 1.95 -1.28; O -2.82 -2.02 0.05; Hf 3.40 0.09 -1.10"}, "cell 2": {"from_its_crystal_eV": 0.72, "charge_correction_in_that_eV": 1.15, "film's_bonds_changed": {"broken": {"Hf–O": 20}, "made": {"Hf–O": 21}}, "neighbours_Å": "O 1.78, O 1.86, O 1.88, O 1.92, O 1.92, O 2.00", "guest's_Bader_charge_e": 2.57, "cell's_moment_μB": 0, "atoms_within_3.6_Å_of_the_guest_xyz": "O 1.36 -0.42 1.07; O -1.48 0.45 -1.04; O 0.44 -1.25 -1.33; O -0.63 1.33 1.23; O -1.12 -1.27 0.90; O 1.16 1.16 -1.14; Hf 2.90 0.73 0.22; Hf -3.01 -0.89 -0.40; Hf -1.83 2.60 -0.10; Hf -1.80 -0.05 2.69; Hf 2.16 -2.33 -1.20; Hf 0.04 -2.89 1.86; O -3.29 0.23 1.20; Hf -0.77 -1.98 -2.80; O 0.10 3.53 -0.32; O -0.19 -0.03 -3.55; O 2.32 2.64 0.64"}, "cell 3": {"from_its_crystal_eV": 2.58, "charge_correction_in_that_eV": 1.44, "film's_bonds_changed": {"broken": {"Hf–O": 1}}, "neighbours_Å": "O 1.77, O 1.86, O 1.87, O 1.90, O 1.90", "guest's_Bader_charge_e": 2.48, "cell's_moment_μB": 0, "atoms_within_3.6_Å_of_the_guest_xyz": "O 0.65 -1.27 -1.04; O 1.27 1.34 -0.23; O -0.79 0.89 -1.44; O -1.68 -0.10 0.87; O 0.72 -0.12 1.75; Hf 0.20 -0.15 -3.01; Hf -0.05 2.91 -1.16; Hf 1.75 2.00 1.78; Hf -0.98 -0.68 2.99; O -1.42 -2.36 1.95; O 3.15 -1.28 0.45; Hf -2.75 -2.10 0.29; O 0.28 3.39 0.83; O 2.33 -0.18 -2.62; O -1.43 -3.11 -0.87"}, "cell 4": {"from_its_crystal_eV": 0.72, "charge_correction_in_that_eV": 0.96, "film's_bonds_changed": {"broken": {"Hf–O": 19}, "made": {"Hf–O": 23}}, "neighbours_Å": "O 1.80, O 1.82, O 1.83, O 1.85, O 1.87", "guest's_Bader_charge_e": 2.51, "cell's_moment_μB": 0, "atoms_within_3.6_Å_of_the_guest_xyz": "O 0.34 -1.70 0.50; O 1.46 -0.05 -1.09; O 0.63 1.10 1.33; O -1.72 0.35 0.58; O -0.41 1.41 -1.16; Hf -1.31 2.54 0.65; Hf 1.41 2.05 -1.73; Hf 2.25 -2.02 -0.51; O -2.20 -0.16 -2.26; O 2.90 -0.95 1.27; Hf -3.24 -0.63 -0.44; Hf 1.86 0.04 2.80; O -2.14 -2.35 1.41; O 2.75 2.22 -0.17"}}}}, "doubts": ["Some of these results are doubtful; see the notes after them."], "notes_on_the_results": {"doubts": ["At charge 0 in cell 2, the charge may only just stay at the guest, as it didn't in the search's first look, which can have been at another site.", "At charge 0 in cell 2, the film ends 0.24 eV lower in r²SCAN once the guest is taken out again, and that gain isn't counted.", "At charge +1 in cell 2, the film ends 0.25 eV lower in r²SCAN once the guest is taken out again, and that gain isn't counted.", "At charge +1 in cell 4, in r²SCAN, r²SCAN+rVV10, PBEsol, HSE06 and DD-PBE0, an electron lies in the film, away from the guest.", "At charge +1 in cell 4, the film ends 0.29 eV lower in r²SCAN once the guest is taken out again, and that gain isn't counted.", "At charge +2 in cell 2, the film ends 0.25 eV lower in r²SCAN once the guest is taken out again, and that gain isn't counted.", "At charge +2 in cell 4, the film ends 0.29 eV lower in r²SCAN once the guest is taken out again, and that gain isn't counted.", "At charge +3 in cell 2, the film ends 0.45 eV lower in r²SCAN once the guest is taken out again, and that gain isn't counted.", "At charge +3 in cell 4, the film ends 0.17 eV lower in r²SCAN once the guest is taken out again, and that gain isn't counted.", "At charge +4 in cell 4, the film ends 0.17 eV lower in r²SCAN once the guest is taken out again, and that gain isn't counted."]}, "run_times": ["the guest's starting places, by geometry alone, 4 runs: 5 s each on 4 vCPUs (AMD EPYC 9755).", "relaxations with a learned potential, and not DFT, 40 runs (109 atoms): 4 to 22 s each on one shared H100.", "relaxations at each charge, in r²SCAN at the searches' cutoff, in our DFT code, 4 runs (109 atoms): 114 to 137 s each on one H100.", "relaxations at each charge, in r²SCAN at the searches' cutoff, in our DFT code, 23 runs (109 atoms): 180 to 2,373 s each on 4 vCPUs (AMD EPYC, AMD EPYC 9755, Intel Xeon).", "relaxations of the film with the guest taken out, in r²SCAN at the searches' cutoff, in our DFT code, 12 runs (108 atoms): 156 to 775 s each on 4 vCPUs (AMD EPYC, AMD EPYC 9755).", "single points in r²SCAN, with the search for lower states, in our DFT code, 11 runs (108 atoms): 112 to 543 s each on 8 vCPUs (AMD EPYC, AMD EPYC 9755).", "single points in r²SCAN, then r²SCAN+rVV10, then PBEsol, with the search for lower states, in our DFT code, 24 runs (108 to 109 atoms): 116 to 915 s each on 8 vCPUs (AMD EPYC, AMD EPYC 9755).", "single points in HSE06, then DD-PBE0, with the search for lower states, in our DFT code, 4 runs (108 atoms): 16 to 25 s each on one H200.", "single points in HSE06, then DD-PBE0, with the search for lower states, in our DFT code, 20 runs (109 atoms): 18 to 63 s each on one H100.", "the free atom in r²SCAN, in our DFT code (1 atoms): 193 s on 8 vCPUs (AMD EPYC).", "the free atom in r²SCAN+rVV10, in our DFT code (1 atoms): 156 s on 8 vCPUs (AMD EPYC).", "the free atom in PBEsol, in our DFT code (1 atoms): 48 s on 8 vCPUs (AMD EPYC).", "the free atom in HSE06, in our DFT code (1 atoms): 116 s on 8 vCPUs (AMD EPYC).", "the free atom in DD-PBE0, in our DFT code (1 atoms): 99 s on 8 vCPUs (Intel Xeon).", "the guest's own crystal, relaxed in r²SCAN, in our DFT code (2 atoms): 9 s on 8 vCPUs (AMD EPYC).", "the guest's own crystal, relaxed in r²SCAN+rVV10, in our DFT code (2 atoms): 16 s on 8 vCPUs (AMD EPYC).", "the guest's own crystal, relaxed in PBEsol, in our DFT code (2 atoms): 8 s on 8 vCPUs (AMD EPYC)."]}